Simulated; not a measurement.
{"formula": "CeThN2Te", "space_group": "I4mm", "property": "Bader charges", "method": {"name": "r²SCAN, with Bader's analysis of the density", "program": "our DFT code", "known_error": "In our tests on over 100 crystals, our DFT code's and VASP's mean charges of an element differed by 0.01 e in the median, and by about 0.3 e at most, in perchlorates, where our DFT code's match a calculation with all the electrons."}, "notes": ["A Bader charge is not an oxidation state: in a salt it's usually smaller, and in an alloy it also counts how the atoms share the space.", "Our own script averages the atoms' charges, and gives any maximum of the density on a bond between two like atoms of a non-metal or metalloid to those atoms.", "The values leave out spin–orbit coupling.", "The remaining notes are on the crystal's structure and ground state.", "With spin–orbit coupling a gap in r²SCAN is usually too narrow, so it needn't be nearer the real one than the gap without."], "caution": "The crystal's structure or ground state is in some doubt; see the notes after the results.", "values": {"mean_charges_e": {"Ce": 1.99, "Th": 2.35, "N": -1.58, "Te": -1.19}, "mean_basin_volumes_Å3": {"Ce": 18.6, "Th": 20.6, "N": 13.6, "Te": 40.2}}, "structure": {"cell": {"a": 4.054, "c": 12.987}, "sites": [["Ce", "2a", 0, 0, 0], ["Th", "2a", 0, 0, 0.3276], ["N", "4b", 0, 0.5, 0.4174], ["Te", "2a", 0, 0, 0.6645]], "relaxed_in": "r²SCAN", "starting_structure": "a calculated one from the Alexandria database"}, "ground_state": {"method": "r²SCAN", "program": "our DFT code", "energy_above_hull_meV_per_atom": 5, "magnetic_order": "none"}, "notes_on_the_results": {"notes": ["The remaining notes are on the crystal's structure and ground state.", "Without spin–orbit coupling, a narrow gap in r²SCAN of a compound of Sb, Te, Hg or Tl can be too wide as well as too narrow."]}, "run_times": {"this_property": ["Our DFT code, r²SCAN single point with Bader charges (5 atoms, 400 k-points): 29 s on 4 vCPUs (Intel Xeon)."]}}